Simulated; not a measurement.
{"material": "amorphous Si₉₁Mg₉ oxynitride with 60% N", "nominal_atomic_percent": {"Mg": 3.64, "N": 35.7, "O": 23.8, "Si": 36.85}, "how_its_cells_were_made": "The learned potential PET-MAD-S 1.6 cooled 6 melts of about 101 atoms (starting temperature 3800 to 4200 K) at 84 to 93 K/ps, with its pressure corrected to DFT's, to 45% of their starting temperature, and then to 300 K in a few ps. VASP, in r²SCAN+rVV10 without spin, then relaxed each glass's atoms and volume at 0 K. Springs kept the hot anions from pairing. So fast a quench leaves more disorder than a real glass has, and the composition may really crystallise or unmix.", "cells": 6, "density": {"method": "The volume that VASP's r²SCAN+rVV10 gave after the learned potential's quench.", "known_error": "It was 4% from the measured density (root mean square) in 45 oxide glasses and dense films.", "g_per_cm3": 2.83}, "thermal_conductivity": {"method": "Calculated by the harmonic theory of Allen and Feldman, in r²SCAN+rVV10 without spin, by our plane-wave PAW DFT code. That relaxed each cell's atoms again at its volume, to 0.003 eV/Å, and found its force constants by perturbation theory, at 500 eV and Γ. They were interpolated to 4×4×4 wavevectors, with the long-ranged forces of the Born charges. A mode's diffusivity sums its couplings to the others by the heat flux, and we gave that sum's delta function a Gaussian's standard deviation of 1.6 to 1.7 meV, which is four spacings of the lower half of the modes. The modes have Bose–Einstein statistics, and the structure is frozen at every temperature. Anharmonicity, the long free paths of sound waves, any electrons' heat and a film's interfaces are left out.", "known_error": "It usually reads low, and it failed its check on films. For about 55 bulk oxide glasses at room temperature, it gave a median 0.8 of the measured value, and 0.65 to 1.1 for eight in ten. About a quarter of those were measured as diffusivities, which we multiplied by our own heat capacities. For 19 oxide and nitride films the median was 0.8 too, but that range was 0.5 to 1.6, and it predicted the changes between one laboratory's films no better than assuming none. In–Zn and In–Ga–Zn oxides read 0.45 to 0.75, and no oxide of Hf or Zr could be checked. Other temperatures are nearly unchecked, and the cold values can be much lower still, as Si₃N₄'s was at 100 K.", "numerical_tests": "In tests on three to fourteen oxide cells each, other k-points, a higher cutoff or HSE06 moved the value at 300 K by under 2%. Twice the atoms moved Al₂O₃'s by 2%, and SiO₂'s by −1 ± 8%. VASP's force constants, with our own sum, agreed within 3% in two cells.", "cautions": ["Some of these results are doubtful; see the notes after them."], "at_300_k_w_per_m_k": 1.19, "its_standard_error_over_the_cells": 0.03, "by_cell_at_300_k_w_per_m_k": {"1": 1.15, "2": 1.16, "3": 1.33, "4": 1.12, "5": 1.19, "6": 1.17}, "thermal_diffusivity_at_300_k_mm2_per_s": 0.586, "by_temperature_w_per_m_k": {"100 K": 0.457, "150 K": 0.722, "200 K": 0.923, "250 K": 1.07, "300 K": 1.19, "400 K": 1.34, "500 K": 1.44, "600 K": 1.5}, "notes_on_the_results": {"cautions": ["In cells 1, 2, 3, 4 and 6, halving or doubling the Gaussian changes the value at 100 K by 11 to 13%."]}}, "minimum_thermal_conductivity": {"method": "Cahill and Pohl's formula, for comparison, with the speeds of sound from Voigt's averages of VASP's r²SCAN+rVV10 elastic constants. For those a learned potential proposed how the ions follow a strain.", "known_error": "For about 75 oxides and nitrides, the value at 300 K was a median 1.0 times the measured one, and 0.7 to 1.6 for eight in ten. Such cells' Young's moduli average about a fifth under the measured ones, so the speeds are probably a tenth low.", "longitudinal_and_transverse_speeds_km_per_s": [8.64, 5.02], "at_300_k_w_per_m_k": 1.5, "at_high_temperature_w_per_m_k": 2.0}, "thermodynamics": {"method": "Our harmonic sums over the same r²SCAN+rVV10 modes of our DFT code, at constant volume.", "known_error": "They weren't checked against measurements. They leave out anharmonicity, expansion, the glass transition and the configurational entropy.", "heat_capacity_j_per_g_k": {"100 K": 0.196, "150 K": 0.351, "200 K": 0.492, "250 K": 0.613, "300 K": 0.715, "400 K": 0.868, "500 K": 0.97, "600 K": 1.04}, "vibrational_entropy_at_300_k_j_per_k_and_mole_of_atoms": 11.5, "zero_point_energy_mev_per_atom": 107.0}, "vibrations": {"method": "Our sums over the same harmonic r²SCAN+rVV10 modes and Allen–Feldman diffusivities of our DFT code, with the cells pooled. A participation ratio is 1 where all atoms share a mode's energy equally.", "known_error": "They weren't checked against measurements. In four cells of various glasses, VASP's wavenumbers agreed within about 5 cm⁻¹ (root mean square). So small a cell describes the lowest band poorly, and overstates a localised mode's participation ratio.", "columns": ["per cent of the modes", "their mean diffusivity in mm²/s", "per cent of the conductivity at 300 K", "their mean participation ratio at Γ", "per cent of the infrared intensity at Γ, by the Born charges of every cell"], "by_wavenumber_per_cm": {"0 to 100": [1.8, 1.585, 8.4, 0.2, 0.1], "100 to 200": [9.0, 0.827, 21.1, 0.41, 0.8], "200 to 300": [12.3, 0.707, 23.0, 0.45, 1.5], "300 to 400": [13.5, 0.621, 19.8, 0.49, 3.9], "400 to 500": [12.0, 0.495, 12.2, 0.47, 7.2], "500 to 600": [8.2, 0.394, 5.6, 0.42, 5.5], "600 to 700": [7.8, 0.35, 3.8, 0.36, 6.7], "700 to 800": [8.6, 0.251, 2.4, 0.31, 11.5], "800 to 900": [7.2, 0.207, 1.3, 0.22, 19.8], "900 to 1000": [7.4, 0.221, 1.1, 0.19, 22.8], "1000 to 1100": [6.5, 0.256, 0.8, 0.19, 12.5], "1100 to 1200": [4.3, 0.222, 0.4, 0.12, 5.3], "1200 to 1300": [1.3, 0.128, 0.0, 0.04, 2.2], "1300 to 1400": [0.1, 0.02, 0.0, 0.02, 0.1], "1400 to 1500": [0.1, 0.043, 0.0, 0.02, 0.2]}}, "dielectric_response": {"method": "Perturbation theory in r²SCAN+rVV10 by our DFT code, on a shifted 2×2×2 mesh, with the ions' part from the harmonic modes at Γ. One soft mode can dominate that part in a cell, so these are medians over every cell.", "known_error": "These weren't themselves checked against measurements. In 356 oxide cells both constants were a median 2% above those of a method in VASP, whose static constant erred by about 25% against measured oxides. That one was 1.6 to 1.8 times too high for five of nine films with much La or Zr, and only 0.4 to 0.6 of the four highest measured constants, those of Nb₂O₅, SrTa₂O₆, LaLuO₃ and a bismuth borate.", "electronic_dielectric_constant": 3.35, "static_dielectric_constant": 7.38, "mean_born_charges_e": {"Mg": 2.12, "N": -2.25, "O": -1.92, "Si": 3.21}}, "run_times": ["r²SCAN+rVV10 relaxation, perturbation theory with a field and Allen–Feldman sums in our DFT code, 6 runs (99 to 102 atoms): 277 to 432 s each on 16 vCPUs (AMD EPYC, Intel Xeon)."]}